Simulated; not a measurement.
{"formula": "Ti2Mo", "space_group": "C2/m", "property": "relaxed structure and formation energy", "method": {"name": "r²SCAN", "program": "dft", "known_error": "On alloys and other crystals with few anions or none in our tests, it missed measured formation enthalpies by 0.05 eV per atom and volumes by 1.5% on average. Its competing phases and elements may have used any of our builds. Put on one zero, their energies agreed within 0.13 meV per atom in nine of ten, but about one magnetic run in fifty ended in another state."}, "notes": ["A learned potential took the relaxation's first steps, and DFT finished it. No distortion of lower symmetry was looked for, except any that an order of spins or orbitals brings, so the crystal may be unstable against one.", "The hull is built from a list of measured and predicted phases of these elements, in the same method. Most of those were relaxed by a learned potential and then loosely by DFT, which in a few left the potential's cell as it was.", "In our tests the cohesive energies of 22 transition metals missed by 0.4 eV per atom on average, and a compound carries its elements' errors in proportion.", "The states at the Fermi level are averaged over about 0.1 eV.", "The formation energy is relative to ω-Ti (lower in r²SCAN than its usual form) and bcc Mo."], "caution": "Some of these results are doubtful; see the notes after them.", "values": {"formation_energy_eV_per_atom": -0.041, "energy_above_hull_meV_per_atom": 46, "cohesive_energy_eV_per_atom": 5.04, "band_gap_eV": 0.0, "states_at_fermi_level_per_eV_per_atom": 1.25, "unenhanced_sommerfeld_coefficient_mJ_per_K2_per_mol_of_atoms": 2.94, "density_g_per_cm3": 6.46, "volume_Å3_per_atom": 16.42, "magnetic_order": "antiferromagnetic", "kind_of_order_is_decided_in_this_method": false, "net_moment_μB_per_formula_unit": 0.0, "dimensions_of_bonding": 3, "is_polar": false, "nearest_neighbours_Å": {"Ti–Mo": 2.55}, "neighbours": {"Ti": "5 Mo (4 at 2.55 to 2.85 and 1 at 3.31 Å) and 9 Ti at 2.91 to 3.22 Å", "Mo": "10 Ti (8 at 2.55 to 2.85 and 2 at 3.31 Å) and 4 Mo at 3.22 Å"}, "lowest_mixture_of_other_formulas": [{"formula": "Ti3Mo2", "space_group": "R-3m", "share_of_atoms": 0.833, "formation_energy_eV_per_atom": -0.101, "structure_is_by_analogy": true}, {"formula": "Ti", "share_of_atoms": 0.167}], "energy_above_that_mixture_meV_per_atom": 43}, "structure": {"cell": {"a": 4.546, "b": 4.555, "c": 5.122, "beta": 111.76}, "sites": [["Ti", "4i", 0.3333, 0, 0.6942], ["Mo", "2a", 0, 0, 0]], "relaxed_in": "r²SCAN", "before_relaxation": {"source": "a calculated one from the Alexandria database", "space_group": "C2/m", "cell": {"a": 4.555, "b": 4.557, "c": 5.132, "beta": 112.03}, "sites": [["Ti", "4i", 0.3326, 0, 0.6918], ["Mo", "2a", 0, 0, 0]]}}, "notes_on_the_results": {"notes": ["The crystal lies 46 meV per atom above another structure of this formula, one built by analogy with a form of TiTaMo, in space group C2/m too but with its atoms arranged differently. That structure has a formation energy of −0.087 eV per atom and 16.3 Å³ per atom, and is listed with 6 atoms in its primitive cell. On its own mesh of k-points, that structure's gap is zero in r²SCAN.", "The magnetic order is undecided, since the lowest states are too close to rank with confidence. DFT often gives a metal weak moments that the real one lacks, so this one's may not be real."]}, "run_times": {"relaxation_and_ground_state": ["The learned potential PET-MAD, first guess at the structure, which DFT may not use (3 atoms): 9 s on 4 vCPUs (AMD EPYC).", "r²SCAN single point, 13 runs: from 9 s (3 atoms, 192 k-points, spin-polarised) to 49 s (6 atoms, 384 k-points, spin-polarised, light settings) on 4 vCPUs (Intel Xeon), summing to 5.8 min.", "r²SCAN single point, 5 runs (6 atoms, spin-polarised): from 8 s (384 k-points, light settings) to 28 s (2,304 k-points) on 16 vCPUs, summing to 83 s.", "r²SCAN relaxation, 9 runs: from 14 s (3 atoms, 768 k-points, spin-polarised, 6 steps) to 7.3 min (6 atoms, 2,304 k-points, spin-polarised, 18 steps) on 16 vCPUs (Intel Xeon), summing to 18 min.", "r²SCAN relaxation (3 atoms, 768 k-points, 8 steps): 29 s on 4 vCPUs (Intel Xeon).", "r²SCAN single point with band energies (6 atoms, 2,304 k-points, bands at 609 k-points, spin-polarised): 70 s on 16 vCPUs (Intel Xeon).", "Together these used 5.8 vCPU-hours."]}}